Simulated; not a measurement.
{"step": "SiH3Cl* → SiH2Cl* + H*", "covered_by": "Ni*, 18 in the cell, or 15.6 a nm²", "face": "NiSi₂(111)", "about": "Part of a network of reactions for the thermal atomic layer deposition of NiSi2 on itself. The slab was cut from the crystal at rev-vdW-DF2's lattice (a = 5.437 Å), and is 10.9 Å thick, with its lowest 50% of atoms held and Si outermost. In rev-vdW-DF2 it had the lowest surface energy of 18 endings of 9 low-index faces that aren't polar, each in its smallest cell, at chemical potentials midway between those of the film's equilibria with its two neighbouring solids. In rev-vdW-DF2's tests of this slab with Cl, CO and an adatom, a finer k-mesh than the energies' moved an energy of adsorption by up to 0.02 eV (2.5%), a wider cell (where the site was the same) by 0.009 eV (1.1%), and more held layers by 0.01 eV (1.2%), where the percentages are of those energies' mean size.", "method": "Plane-wave PAW DFT in our DFT code. rev-vdW-DF2 made the structures and vibrations, from starts that learned potentials proposed, and r²SCAN+rVV10, optB88-vdW and RPBE are single points on those structures. optB88-vdW is close kin to rev-vdW-DF2, so their agreement shows little. RPBE has no dispersion, so it binds large fragments too weakly, to the slab and to each other. A star marks what is adsorbed. Energies are electronic, with no zero-point energy unless they say so. PET-MAD ran with D3 dispersion. The slab is Ni36Si72, with its lowest 54 atoms held, in a cell of 1.15 nm² by 30 Å, with a dipole correction. Its k-mesh is 2×2 shifted for structures and 3×3 shifted for energies, which are extrapolated from a Gaussian smearing of 0.2 eV. Each energy had a search for lower electronic states. rev-vdW-DF2's also tested for a magnet, and the other methods have spin only where it found one. But r²SCAN+rVV10, which favours magnets, was tried with spin on this layer in any case. In a bond or a structure the slab's atoms are marked (s) and the layer's (l), and z is from the slab's highest atom under the layer alone. Atoms count as bonded within 1.22 times the sum of their covalent radii plus 0.1 Å, and hollows of different stacking aren't told apart. Wavenumbers are with the slab held still, so by the reduced mass the stretch of a bond to one of its atoms is too low, by up to about half where that atom is much the lighter. The layer is held still too, so the stretch of a heavy atom's bond to one of its light atoms can be several times too low. The layer serves as the surface. Its atoms stay near their places in the lowest arrangement found in which all touch the slab, and none of the slab's moves by over about 1.8 Å. Each energy is taken against that layer alone. Whatever the equation names is added to the whole layer. Whether such a layer would form, or last at a process's temperature, isn't tested here. Each reactant and product is at its lowest found, in a cell of its own with the whole layer.", "the_layer_alone_in_rev-vdW-DF2": {"copies_by_their_bonds": {"Ni to 3 Ni and 4 Si": 9, "Ni to 1 Ni and 3 Si": 9}, "contacts_of_bonding_length_between_copies": {"Ni–Ni": 27}, "it_rebuilds_the_face": "It moves atoms of the slab by up to about 1.4 Å."}, "search": "The learned potential PET-MAD began 18 scans and 40 guesses with the bonds half made, and refined the lowest. DFT tried 2 of its lowest paths, and a lower one may exist. Moves between sites are taken to be faster than the step.", "known_errors": ["Against 15 barriers of small molecules on Ru, Rh, Ir and NiAl, derived from measurements (three are those of functionals that match molecular beams, one of them RPBE), the mean absolute error was 0.41 eV (46% of the mean size) in rev-vdW-DF2, 0.50 (55%) in r²SCAN+rVV10, 0.35 (39%) in optB88-vdW and 0.16 (18%) in RPBE. On average rev-vdW-DF2 put the 7 from the gas 0.56 eV (77%) too low, the 5 splittings on the surface 0.29 eV (31%) too low and the 3 recombinations 0.28 eV (22%) too high. In rev-vdW-DF2, 29 differences between them of over 0.2 eV (0.87 on average) were 58% off, and 86% had the right sign. So rev-vdW-DF2 missed our pass mark (0.2 eV and 25%, with differences under 50% off and 85% right in sign). RPBE met it. Trends between faces are barely tested. No measured case had a halogen, a precursor or a large ligand, or was on Mo or a silicide.", "That check is of clean faces. Among spectators only two values were checked, water's binding among O on Ru and CO's barrier to burning among O on Rh (with 0.44 of a layer, against the measured 0.5), and the mean absolute error was 0.18 eV (20% of the mean size) in rev-vdW-DF2, 0.33 (37%) in r²SCAN+rVV10, 0.18 (21%) in optB88-vdW and 0.27 (30%) in RPBE. These are too few for a pass.", "A lower arrangement may exist. A fragment that is no step's reactant has seldom had such a start.", "Of 161 random states and tops on covered faces, a search twice as long from another seed found one lower by over 0.1 eV for 29 (18%), by 1.12 eV at most, and only a higher one for 25. It found one for 1 of the 2 that had none.", "In 14 random cases with no spin in the narrower cells, VASP's r²SCAN+rVV10 gave the saddles' heights over their two ends within 0.008 eV of this program's on average (1.0% of their mean size), and 0.04 eV at worst."], "outcome": "The top is a saddle that was converged on DFT's forces, with a negative curvature along its mode. DFT relaxations from its two sides gave the structures before and after it. Those could stop at 0.05 eV/Å, so either may be a shelf and no true minimum.", "top_above_the_reactants_eV": {"covered": {"rev-vdW-DF2": 0.14, "r²SCAN+rVV10": 0.14, "optB88-vdW": 0.16, "RPBE": 0.14, "range": "0.02 eV, 14% of their mean size (0.02 eV without RPBE)"}, "clean": {"rev-vdW-DF2": 0.52, "r²SCAN+rVV10": 0.56, "optB88-vdW": 0.57, "RPBE": 0.62}}, "top_above_the_free_molecule_eV": {"covered": {"rev-vdW-DF2": -1.66, "r²SCAN+rVV10": -2.04, "optB88-vdW": -1.44, "RPBE": -0.75, "range": "1.29 eV, 88% of their mean size (0.60 eV without RPBE)", "signs": "agree"}, "clean": {"rev-vdW-DF2": 0.23, "r²SCAN+rVV10": 0.26, "optB88-vdW": 0.21, "RPBE": 0.77}}, "top_above_the_products_eV": {"covered": {"rev-vdW-DF2": 0.17, "r²SCAN+rVV10": 0.34, "optB88-vdW": 0.05, "RPBE": 0.19, "range": "0.29 eV, 155% of their mean size (0.29 eV without RPBE)"}, "clean": {"rev-vdW-DF2": 1.27, "r²SCAN+rVV10": 1.53, "optB88-vdW": 1.3, "RPBE": 1.26}}, "reaction_energy_eV": {"covered": {"rev-vdW-DF2": -0.03, "r²SCAN+rVV10": -0.2, "optB88-vdW": 0.11, "RPBE": -0.05, "range": "0.31 eV, of values near zero (0.31 eV without RPBE)", "signs": "differ"}, "clean": {"rev-vdW-DF2": -0.75, "r²SCAN+rVV10": -0.97, "optB88-vdW": -0.73, "RPBE": -0.64}}, "rise_of_the_top_from_the_clean_face_eV": {"rev-vdW-DF2": -1.89, "r²SCAN+rVV10": -2.3, "optB88-vdW": -1.65, "RPBE": -1.51, "range": "0.79 eV, 43% of their mean size (0.65 eV without RPBE)", "signs": "agree"}, "rates": {"about": "By transition-state theory, at kT/h over the highest in free energy of the top and the two sides, with no tunnelling, diffusion or count of equivalent paths. Where two fragments meet, a constant is per site, and is to be multiplied by both coverages. The adsorbate's atoms vibrate harmonically on a rigid slab, with imaginary modes and those under 50 cm⁻¹ raised to that, which understates the entropy of what is loosely bound. They leave out the layer's own vibrations and the entropy of its arrangements.", "°C": [200, 300, 400], "forward": {"rev-vdW-DF2_zero_point_change_to_the_top_eV": -0.04, "rev-vdW-DF2_prefactor_over_the_top_at_300_°C_per_s": "8.7e+12", "log10_rate_constant_per_s": {"rev-vdW-DF2": [11.8, 12.1, 12.2], "r²SCAN+rVV10": [11.8, 12.1, 12.2], "optB88-vdW": [11.6, 11.9, 12.1], "RPBE": [11.8, 12.0, 12.2], "range": [0.2, 0.2, 0.1], "range_without_RPBE": [0.2, 0.2, 0.1]}}, "backward": {"rev-vdW-DF2_zero_point_change_to_the_top_eV": -0.01, "rev-vdW-DF2_prefactor_over_the_top_at_300_°C_per_s": "1.2e+13", "log10_rate_constant_per_s": {"rev-vdW-DF2": [11.3, 11.7, 11.9], "r²SCAN+rVV10": [9.5, 10.2, 10.7], "optB88-vdW": [12.6, 12.7, 12.8], "RPBE": [11.1, 11.5, 11.8], "range": [3.1, 2.5, 2.1], "range_without_RPBE": [3.1, 2.5, 2.1]}}, "from_the_gas": {"about": "Of an ideal gas that is trapped at every collision, and then either leaves or takes this step, on 15 sites a nm².", "collisions_per_site_and_s_at_10_Pa": [9900.0, 9000.0, 8300.0], "log10_chance_per_collision": {"rev-vdW-DF2": [0.0, 0.0, 0.0], "r²SCAN+rVV10": [0.0, 0.0, 0.0], "optB88-vdW": [0.0, 0.0, 0.0], "RPBE": [0.0, 0.0, 0.0], "range": [0.0, 0.0, 0.0], "range_without_RPBE": [0.0, 0.0, 0.0]}}}, "in_rev-vdW-DF2": {"apart": {"SiH3Cl*": "Si to 2 Ni and 1 Si; H to 1 Ni (×2); Cl to 1 Ni", "H*": "H to 1 Ni and 1 Si", "SiH2Cl*": "Si to 4 Ni and 1 Si; H to 1 Ni (×2); Cl to 1 Ni"}, "along_the_path": {"before": {"eV_against_the_top_on_the_structures_mesh": -0.09, "parting_Si1–H2_Å": 1.8, "bonded": "Si to 3 Ni and 1 Si; H to 1 Ni (×2); Cl to 1 Ni"}, "top": {"eV_against_the_top_on_the_structures_mesh": 0.0, "parting_Si1–H2_Å": 2.62, "bonded": "Si to 3 Ni and 1 Si; H to 1 Ni (×2); Cl to 1 Ni"}, "after": {"eV_against_the_top_on_the_structures_mesh": 0.0, "parting_Si1–H2_Å": 2.78, "bonded": "Si to 3 Ni and 1 Si; H to 1 Ni (×2); Cl to 1 Ni"}}, "at_the_top": {"bonds_to_the_slab_Å": {"Si1–Ni(l)": [2.27, 2.36, 2.78], "Si1–Si(s)": [2.85], "H2–Ni(l)": [1.51], "H3–Ni(l)": [1.56], "Cl5–Ni(l)": [2.33]}, "own_bonds_Å": {"Si1–H3": 1.7, "Si1–H4": 1.5, "Si1–Cl5": 2.21}, "bader_charge_e": -0.18, "bader_charges_e": {"Si1": 1.76, "H2": -0.19, "H3": -0.46, "H4": -0.62, "Cl5": -0.67}, "work_function_eV": {"the_layer_alone": 4.96, "with_it": 5.0}, "wavenumbers_cm-1": "100i 91 116 175 195 267 364 391 425 678 695 1113 1649 1802 2106", "structure_Å": "Si1 0.00 0.00 2.04; H2 -0.61 2.54 1.85; H3 0.99 -1.38 2.17; H4 0.54 0.50 3.34; Cl5 -1.80 -1.04 2.77; Si(s) 1.34 0.72 -0.38; Ni(l) -0.66 -0.42 -0.63; Ni(l) -0.57 1.68 0.62; Ni(l) 1.24 -1.43 0.63; Ni(l) -2.56 -1.53 0.62"}}, "notes": ["SiH3Cl* is bound differently on the clean face (no bond to the slab), so the two faces' values are of unlike states."], "run_times": ["a search for a fragment's layers with the learned potential PET-MAD (135 atoms): 3,081 s on 16 vCPUs (AMD EPYC).", "anneals by molecular dynamics, and relaxations with a learned potential, and not DFT (126 atoms): 50 s on one shared H100.", "relaxations with a learned potential, and not DFT (126 atoms): 1 s on one shared H100.", "rev-vdW-DF2 relaxation of a slab in our DFT code, 3 runs (126 atoms): 85 to 209 s each on 16 vCPUs (AMD EPYC).", "rev-vdW-DF2 single point on a slab in our DFT code, with a search for lower electronic states, 4 runs (126 to 131 atoms): 41 to 895 s each on 16 vCPUs (AMD EPYC, Intel Xeon).", "a search for a fragment's poses with the learned potential PET-MAD (131 atoms): 801 s on 16 vCPUs (Intel Xeon).", "a search for a step's saddles with the learned potential PET-MAD (131 atoms): 896 s on 16 vCPUs (AMD EPYC).", "rev-vdW-DF2 search for a saddle and its ends in our DFT code, with the learned potential PET-MAD choosing the steps (131 atoms): 1,333 s on 16 vCPUs (Intel Xeon).", "r²SCAN+rVV10 single point on a slab in our DFT code, with a search for lower electronic states, 2 runs (126 to 131 atoms): 220 to 452 s each on 16 vCPUs (AMD EPYC, Intel Xeon).", "optB88-vdW single point on a slab in our DFT code, with a search for lower electronic states, 2 runs (126 to 131 atoms): 60 to 110 s each on 16 vCPUs (AMD EPYC, Intel Xeon).", "RPBE single point on a slab in our DFT code, with a search for lower electronic states, 2 runs (126 to 131 atoms): 60 to 186 s each on 16 vCPUs (AMD EPYC, Intel Xeon).", "r²SCAN+rVV10 single point on a slab in our DFT code, with a search for lower electronic states, 2 runs (126 to 131 atoms): 729 to 1,457 s each on 32 vCPUs (Intel Xeon).", "rev-vdW-DF2 force constants of an adsorbate by finite differences in our DFT code (131 atoms): 986 s on 16 vCPUs (Intel Xeon)."]}